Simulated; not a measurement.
{"formula": "MgIn2VF6", "space_group": "Fm-3m", "property": "orbital make-up of the electronic states", "method": {"name": "r²SCAN+U (U = 1 eV on V), with Löwdin's projections of the states", "program": "our DFT code", "known_error": "In our tests on eleven compounds of Cr to Ni, VASP's U, which acts on other orbitals than our DFT code's, gave the d states 1 to 9 points more of the valence edge, in one made the lowest empty state another band's, and moved the d states' centre up by up to 0.4 eV and the anion's p down by up to 0.6 in the five where those were compared, while another choice of orbitals often changes a share by 10 to 60% of itself."}, "notes": ["Our DFT code projects the states on free atoms' orbitals, made orthogonal by Löwdin's method, and our own script averages over energy, so counts and shares are approximate.", "A shell's centre is the mean energy of the middle 80% of its filled states, over all its element's atoms, and its marks are the means around their 10% and 90% points. Its count includes its share of the bonds, so a formally empty shell has one too.", "What a shell has below the lowest energy that is counted, as in the 2s bands of N, O and F, is left out, so its count can be short.", "Energies are from the valence-band top, and states are counted down to −12 eV, or −17 for In 5s. A shell may have gaps between its marks, so its centre is a mean and needn't be a level. Weight in a distant band can pull a mark far out, and the centre too.", "The U lowers the filled states of the shell that it acts on and raises the empty ones, so these figures depend on its size.", "The shares of the highest filled and the lowest empty state are means over any states that are degenerate with them. Those within 0.3 eV can differ, since a flatter band nearby can outweigh that state.", "The rest of the states lies in shells that aren't named, such as most elements' outer s, or in no orbital, as between the atoms. Most metals' empty p shells aren't projected on, so their neighbours' counts and shares take in part of that weight.", "These states are calculated without spin–orbit coupling, which would split In 5p.", "The remaining notes are on the crystal's structure and ground state.", "In our tests on five chlorides and bromides, the gap in r²SCAN with a U was up to 1.5 eV too narrow. We have tested no fluoride, whose gap may be several eV too narrow.", "r²SCAN+U can choose the wrong magnetic order, or give one to a crystal that really has none."], "caution": "The crystal's structure or ground state is in some doubt; see the notes after the results.", "structure": {"cell": {"a": 8.254}, "sites": [["Mg", "4a", 0, 0, 0], ["In", "8c", 0.25, 0.25, 0.25], ["V", "4b", 0.5, 0.5, 0.5], ["F", "24e", 0.244, 0, 0]], "relaxed_in": "r²SCAN+U (U = 1 eV on V)", "starting_structure": "a calculated one from the Alexandria database"}, "values": {"filled_shells": {"In 5s": {"electrons_per_atom": 1.8, "centre_eV": -2.8, "lower_mark_eV": -7.1, "upper_mark_eV": -1.6}, "In 5p": {"electrons_per_atom": 0.5, "centre_eV": -5.94, "lower_mark_eV": -6.9, "upper_mark_eV": -2.9}, "V 3d": {"electrons_per_atom": 3.4, "centre_eV": -0.69, "lower_mark_eV": -6.3, "upper_mark_eV": 0.0}, "F 2p": {"electrons_per_atom": 5.7, "centre_eV": -5.85, "lower_mark_eV": -7.1, "upper_mark_eV": -4.7}}, "shares_within_0.3_eV_of_the_valence_band_top_percent": {"V 3d": 91, "F 2p": 8}, "shares_within_0.3_eV_of_the_conduction_band_bottom_percent": {"In 5p": 76, "V 3d": 4, "F 2p": 4, "In 5s": 1, "the rest": 15}, "shares_of_the_highest_filled_state_percent": {"V 3d": 90, "F 2p": 10}, "shares_of_the_lowest_empty_state_percent": {"In 5p": 76, "V 3d": 5, "F 2p": 2, "the rest": 17}, "other_spins_edge_below_the_valence_band_top_eV": 1.36, "other_spins_edge_above_the_conduction_band_bottom_eV": 0.11, "top_and_bottom_have_opposite_spins": false}, "ground_state": {"method": "r²SCAN+U", "program": "our DFT code", "energy_above_hull_meV_per_atom": 76, "magnetic_order": "ferromagnetic", "kind_of_order_is_decided_in_this_method": false}, "notes_on_the_results": {"notes": ["The remaining notes are on the crystal's structure and ground state.", "The magnetic order is undecided, since the lowest states are too close to rank with confidence.", "The gap depends on the order: in r²SCAN+U and on the same k-points, another state, with opposed spins and no net moment, has a gap that is 0.07 eV wider."]}, "run_times": {"this_property": ["Our DFT code, r²SCAN+U single point with density of states (10 atoms, 6×6×6 k-mesh, 12×12×12 k-mesh for the density of states, spin-polarised): 10 s on 16 vCPUs (AMD EPYC)."]}}